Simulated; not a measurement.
{"formula": "Cs6Br5Cl", "space_group": "C2/m", "property": "band gap", "method": {"name": "HSE06, without phonons or spin–orbit coupling, but for the values that name the coupling", "program": "dft"}, "notes": ["The change that spin–orbit coupling makes to the gap is from HSE06 made self-consistent with it."], "structure": {"cell": {"a": 8.786, "b": 15.216, "c": 8.783, "beta": 109.5}, "sites": [["Cs", "4i", 0.2572, 0, 0.747], ["Cs", "8j", 0.2443, 0.3372, 0.7451], ["Br", "2a", 0, 0, 0], ["Br", "4g", 0, 0.3302, 0], ["Br", "4h", 0, 0.1659, 0.5], ["Cl", "2d", 0, 0.5, 0.5]], "relaxed_in": "r²SCAN+rVV10", "starting_structure": "a calculated one from the Alexandria database"}, "values": {"band_gap_eV": 5.61, "gap_type": "direct", "valence_top_at": "Γ", "conduction_bottom_at": "Γ", "least_direct_gap_eV": 5.61, "band_gap_with_spin_orbit_eV": 5.44, "least_direct_gap_with_spin_orbit_eV": 5.44}, "ground_state": {"method": "r²SCAN+rVV10", "program": "dft", "energy_above_hull_meV_per_atom": 43, "band_gap_eV": 4.9, "magnetic_order": "none"}, "notes_on_the_results": {"on_the_method": {"known_error": "In our tests on ten ionic halides to which it gave 4 to 6 eV, HSE06 was 1.1 to 2.6 eV narrower than the measured band gap."}}, "run_times": {"this_property": ["HSE06 single point with band energies, 2 runs (12 atoms, bands at 5 k-points): 24 s (8 k-points) and 27 s (12 k-points) on 16 vCPUs (Intel Xeon).", "r²SCAN+SOC single point with band energies (12 atoms, 18 k-points, with a search for the band edges over many further k-points): 20 s on 16 vCPUs (Intel Xeon).", "HSE06+SOC single point with band energies (12 atoms, 8 k-points, bands at 1 k-point): 53 s on 16 vCPUs (Intel Xeon).", "r²SCAN single point, 2 runs (12 atoms): 20 s (3×3×3 k-mesh) and 35 s (80 k-points) on 4 vCPUs (Intel Xeon).", "r²SCAN single point with band energies (12 atoms, 3×3×3 k-mesh, bands at 52 k-points): 16 s on 16 vCPUs (Intel Xeon).", "r²SCAN single point with band energies (12 atoms, 3×3×3 k-mesh, bands at 23 k-points): 32 s on 4 vCPUs (Intel Xeon).", "Together these used 43 vCPU-minutes."]}}